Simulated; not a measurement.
{"formula": "RbTlUO4", "space_group": "I4mm", "property": "refractive index and optical absorption", "method": {"name": "r²SCAN with spin–orbit coupling, by independent particles, with the shift that would give HSE06's gap without the coupling, and without excitons, local fields or phonons", "program": "dft", "known_error": "In our tests it missed 15 measured gaps of compounds of Tl, Pb or Bi by 0.4 eV on average, mostly too low, and eight refractive indices were 4% too high."}, "notes": ["Each transition is smeared by 0.1 eV, which limits how well an onset is placed.", "The remaining notes are on the crystal's structure and ground state.", "Where empty 5f levels set the gap, that in r²SCAN can be far narrower than a hybrid functional's, and we haven't tested it against measurement.", "With spin–orbit coupling a gap in r²SCAN is usually too narrow, so it needn't be nearer the real one than the gap without."], "caution": "Some of these results are doubtful; see the notes after them.", "values": {"refractive_index_at_long_wavelengths": 2.0, "electronic_permittivity": 3.98, "refractive_index_at_589_nm": 2.05, "refractive_index_at_589_nm_by_polarisation": {"across c": 2.05, "along c": 2.06}, "birefringence_at_long_wavelengths": 0.029, "birefringence_at_589_nm": 0.016, "abbe_number": 25, "onset_of_direct_absorption_at_1_per_μm_eV": 3.79, "onset_above_band_gap_eV": 0.57, "onset_of_direct_absorption_at_10_per_μm_eV": 4.43, "direct_absorption_at_589_nm_per_μm": 0, "efficiency_of_an_ideal_solar_cell_0.5_μm_thick_by_direct_absorption_percent": 0.4}, "structure": {"cell": {"a": 4.371, "c": 14.061}, "sites": [["Rb", "2a", 0, 0, 0], ["Tl", "2a", 0, 0, 0.3015], ["U", "2a", 0, 0, 0.6605], ["O", "2a", 0, 0, 0.5249], ["O", "2a", 0, 0, 0.7971], ["O", "4b", 0, 0.5, 0.1615]], "relaxed_in": "r²SCAN", "starting_structure": "a calculated one from the Alexandria database"}, "ground_state": {"method": "r²SCAN", "program": "dft", "energy_above_hull_meV_per_atom": 7, "magnetic_order": "none"}, "notes_on_the_results": {"notes": ["Every transition is moved up by 1.71 eV, which without the coupling would make the least direct gap 3.91 eV, as in HSE06. The coupling narrows r²SCAN's least direct gap by 0.32 eV, to 1.88 eV, which the shift makes 3.59 eV. It narrows r²SCAN's band gap by 0.52 eV, and the same change turns the 3.74 eV in HSE06 into 3.22 eV.", "Some polarisation reaches 1 per μm at 3.75 eV, and at 3.91 eV all of them do, a spread of 0.16 eV. By axis, it is first reached at 3.75 eV across c and 3.91 eV along c.", "Up to 11 eV, the mean ε₂, smoothed by 0.1 eV, has peaks of 5.4 at 8.0 eV, 4.5 at 9.2 eV and 3.6 at 10.5 eV.", "Without the coupling, by the same functional and shift, absorption would reach 1 per μm at 4.18 eV, which is 0.44 eV above its band gap of 3.74 eV; the index at 589 nm would be 2.04; the Abbe number would be 26.0; a film's efficiency would be 0.0%.", "With an empty 5f shell, the real absorption can begin far under HSE06's gap. UO₃'s begins about 1 eV under it (Wei et al., Chem. Sci. 16, 6744, 2025), and uranyl salts absorb from 2.5 eV (Skrodzki et al., Sci. Rep. 8, 11629, 2018), though our HSE06 gives UO₂F₂ a gap of 5.0 eV. r²SCAN misplaces the f levels of uranium, so the transitions from or to them are unreliable.", "HSE06's own gap with the coupling is 3.07 eV, where this spectrum takes 3.22."]}, "run_times": {"this_property": ["r²SCAN single point (7 atoms, 64 k-points): 5 s on 4 vCPUs (AMD EPYC).", "HSE06 single point with band energies (7 atoms, 64 k-points, bands at 4 k-points): 27 s on 16 vCPUs (Intel Xeon).", "r²SCAN+SOC single point with band energies (7 atoms, 64 k-points, with a search for the band edges over many further k-points): 19 s on 16 vCPUs (Intel Xeon).", "r²SCAN+SOC single point with independent-particle optics (7 atoms, 147 k-points, 18,375-point k-mesh for the optics, 78 empty bands): 23 min on 32 vCPUs (Intel Xeon).", "r²SCAN single point with independent-particle optics (7 atoms, 147 k-points, 18,375-point k-mesh for the optics, 69 bands): 1.9 min on 16 vCPUs (Intel Xeon).", "r²SCAN single point with independent-particle optics (7 atoms, 147 k-points, 69 bands, k·p interpolation between the k-points): 39 s on 4 vCPUs (Intel Xeon).", "Together these used 13 vCPU-hours."]}}